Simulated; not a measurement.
{"formula": "Ba4Mn3ScO12", "space_group": "R-3m", "property": "band gap", "method": {"name": "HSE06, without phonons or spin–orbit coupling", "program": "dft", "known_error": "In our tests on 44 magnetic insulators of 3d metals, HSE06 missed the measured gap, mostly an edge of absorption, by 0.7 eV on average, and was usually too wide."}, "notes": ["Those differ slightly, which adds to the error of any difference between the runs, and can by itself fail a check.", "Whether the gap is direct is judged in the zone of the magnetic cell, which is twice as large as the crystal's primitive cell and folds its bands.", "HSE06 can hold up moments and open a false gap in a compound that is really a metal, as many with one d electron or a mixed valence are.", "The remaining notes are on the crystal's structure and ground state.", "r²SCAN+U can choose the wrong magnetic order, or give one to a crystal that really has none."], "caution": "The crystal's structure or ground state is in some doubt; see the notes after the results.", "structure": {"cell": {"a": 5.736, "c": 27.969}, "sites": [["Ba", "6c", 0, 0, 0.2138], ["Ba", "6c", 0, 0, 0.3713], ["Mn", "3a", 0, 0, 0], ["Mn", "6c", 0, 0, 0.0903], ["Sc", "3b", 0, 0, 0.5], ["O", "18h", 0.1467, 0.8533, 0.9568], ["O", "18h", 0.1592, 0.8408, 0.1246]], "relaxed_in": "r²SCAN+U (U = 1.7 eV on Mn)", "starting_structure": "a guess, made by putting other elements into another crystal's structure, and relaxing or resizing it with learned potentials"}, "values": {"band_gap_eV": 0.38, "gap_type": "indirect, but nearly direct", "least_direct_gap_eV": 0.39, "sizes_of_the_largest_moments_within_atomic_spheres_μB": {"Mn": 2.56, "O": 0.14}}, "ground_state": {"method": "r²SCAN+U", "program": "dft", "energy_above_hull_meV_per_atom": 0, "band_gap_eV": 0.0, "magnetic_order": "antiferromagnetic", "kind_of_order_is_decided_in_this_method": false}, "notes_on_the_results": {"notes": ["The remaining notes are on the crystal's structure and ground state.", "The magnetic order is undecided, since the lowest states are too close to rank with confidence.", "In its magnetic order, a distortion strains the crystal by up to 0.7% and shifts atoms by up to 0.02 Å, which is averaged out in the structure that is given.", "The ground state's Fermi level lies less than 0.1 eV below a gap of about 2.6 eV, with 2 holes between them for every 40 atoms. A functional without exact exchange, or a high symmetry, can spread out a carrier that the real crystal traps.", "The crystal comes out as a metal with its U, which suits insulators: a U favours moments, and an order of charges or orbitals that would open a gap can be missed."]}, "run_times": {"this_property": ["HSE06 single point with band energies, 2 runs (40 atoms, 45 k-points, spin-polarised): 3.2 min (bands at 7 k-points) and 3.2 min (bands at 10 k-points) on 32 vCPUs (AMD EPYC).", "PBEsol+U single point, 6 runs (40 atoms, 9 k-points, spin-polarised): 15 to 31 s each on 4 vCPUs (AMD EPYC), summing to 2.1 min.", "PBEsol+U search for the lowest filling of the orbitals (40 atoms, 9 k-points, spin-polarised, light settings): 20 s on 4 vCPUs (AMD EPYC).", "HSE06 single point with band energies (40 atoms, 45 k-points, bands at 10 k-points, spin-polarised): 32 min on 32 vCPUs (AMD EPYC).", "Together these used 21 vCPU-hours."]}}